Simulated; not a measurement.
{"formula": "BeAlSiO4(OH)", "space_group": "P2_1/c", "property": "Seebeck coefficient against doping and temperature", "of": {"carriers": "holes"}, "method": {"name": "Boltzmann equation at a constant relaxation time, on r²SCAN's bands with spin–orbit coupling", "program": "The DFT code and BoltzTraP2 26.3.1", "known_error": "In our only tests with gaps over 1 eV in r²SCAN, on three oxides and TiCoSb, whose gaps reach 2.2 eV, it fell short of all 14 measured coefficients, typically by a third. Our checks add no k-points between the lines that a note describes, so a value can occasionally be off by several times what they show, above all where many bands cross near an edge, as in a supercell."}, "notes": ["Each mass is that of one parabolic band with as many holes and the same conductivity or Seebeck coefficient.", "The values without an axis are for grains of all orientations side by side. In so low a symmetry the axes are the conductivity's principal ones, which are found anew at each doping and temperature.", "While one sign of carrier conducts, the coefficient depends on how the relaxation time changes with energy, and not on its length. The second set of values has scattering in proportion to the density of states, which in doped crystals missed measurements by more, nearly always falling short, and sometimes had the wrong sign.", "Doping only moves the Fermi level in the static crystal's bands, which is crude at 10²¹ per cm³. Phonon drag and polarons are left out, and whether the crystal can be so doped or so heated isn't calculated.", "The remaining notes are on the crystal's structure and ground state.", "The gap in r²SCAN is typically 20 to 30% too narrow, by our tests."], "caution": "Some of these results are doubtful; see the notes after them.", "structure": {"cell": {"a": 4.632, "b": 14.328, "c": 4.778, "beta": 100.26}, "sites": [["Be", "4e", 0.043, 0.1989, 0.3262], ["Al", "4e", 0.4574, 0.555, 0.2486], ["H", "4e", 0.512, 0.2043, 0.4783], ["Si", "4e", 0.0362, 0.6004, 0.6771], ["O", "4e", 0.0261, 0.7002, 0.8434], ["O", "4e", 0.1517, 0.6229, 0.3789], ["O", "4e", 0.2631, 0.5324, 0.8815], ["O", "4e", 0.2891, 0.0532, 0.8991], ["O", "4e", 0.3789, 0.168, 0.3418]], "relaxed_in": "r²SCAN", "starting_structure": "a measured one from the Crystallography Open Database"}, "values": {"net_doping_per_cm3": [1e+18, 1e+19, 1e+20, 1e+21], "seebeck_coefficient_microvolt_per_K": {"300 K": [735, 536, 338, 142], "600 K": [786, 588, 389, 190], "900 K": [812, 614, 416, 216]}, "seebeck_coefficient_with_scattering_by_density_of_states_microvolt_per_K": {"300 K": [726, 528, 330, 134], "600 K": [778, 580, 381, 182], "900 K": [802, 604, 405, 205]}, "seebeck_coefficient_by_axis_microvolt_per_K": {"best conducting": {"300 K": [731, 533, 334, 136], "600 K": [780, 582, 383, 183], "900 K": [805, 607, 408, 208]}, "second": {"300 K": [766, 568, 369, 168], "600 K": [814, 616, 417, 216], "900 K": [838, 639, 440, 240]}, "third": {"300 K": [745, 547, 352, null], "600 K": [null, null, null, null], "900 K": [null, null, null, null]}}, "conductivity_over_relaxation_time_1e18_per_ohm_m_s": {"300 K": [0.0086, 0.086, 0.85, 8.2], "600 K": [0.0075, 0.075, 0.74, 7.1], "900 K": [0.0064, 0.064, 0.63, 6.0]}, "conductivity_over_relaxation_time_by_axis_1e18_per_ohm_m_s": {"best conducting": {"300 K": [0.022, 0.22, 2.2, 21], "600 K": [0.019, 0.19, 1.9, 17], "900 K": [0.015, 0.15, 1.5, 14]}, "second": {"300 K": [0.002, 0.02, 0.2, 2.2], "600 K": [0.0022, 0.022, 0.22, 2.3], "900 K": [0.0022, 0.022, 0.22, 2.1]}, "third": {"300 K": [0.0014, 0.014, 0.14, null], "600 K": [null, null, null, null], "900 K": [null, null, null, null]}}, "fermi_level_below_the_valence_band_top_eV": {"300 K": [-0.17, -0.11, -0.04, 0.03], "600 K": [-0.37, -0.26, -0.13, 0.0], "900 K": [-0.6, -0.42, -0.24, -0.05]}, "conductivity_mass_in_electron_masses": {"300 K": [3.3, 3.3, 3.3, 3.4], "600 K": [3.8, 3.8, 3.8, 4.0], "900 K": [4.4, 4.4, 4.4, 4.7]}, "seebeck_mass_in_electron_masses": {"300 K": [6.5, 6.5, 6.4, 5.6], "600 K": [4.8, 4.8, 4.8, 4.4], "900 K": [3.9, 3.9, 3.9, 3.7]}, "highest_power_factor_over_relaxation_time_1e10_W_per_m_K2_s": {"300 K": 17, "600 K": 26, "900 K": 28}, "doping_at_that_power_factor_per_cm3": {"300 K": 7e+20, "600 K": 1e+21, "900 K": 1e+21}, "seebeck_coefficient_at_that_power_factor_microvolt_per_K": {"300 K": 174, "600 K": 190, "900 K": 216}, "gap_of_these_bands_eV": 6.35}, "ground_state": {"method": "r²SCAN", "program": "dft", "energy_above_hull_meV_per_atom": 0, "magnetic_order": "none"}, "notes_on_the_results": {"notes": ["The bands have a gap of 6.35 eV, against a gap of 6.35 eV without spin–orbit coupling.", "The sums count the calculated bands' states within 1.2 eV of the band edges, with BoltzTraP2's limit on the Fermi function's argument (fd._FD_XMAX) set to 60. For the second set, our script finds the mean squared velocity at each energy in bins of 0.005 meV, on up to eight randomly shifted k-meshes.", "BoltzTraP2 interpolated the bands from 954 k-points that symmetry leaves distinct, and misses further points near the edges by about 1 meV. The crystal's lattice planes lie up to 14.3 Å apart, so each k-point near a band edge was put on a line of 16 across the zone, at right angles to those planes. As a check, the sums were repeated with lines of half as many, and with a Fourier series that is smoother from one line to the next, each time with other random shifts. That changes the given tables of Seebeck coefficients and conductivities by 4% or less, with a coefficient's size taken as at least 86 μV/K and at most 500. Any that it changes by over 5%, or doesn't give, is null, as is an axis's coefficient wherever its conductivity is. So is any mass or power factor that rests on one, or itself changes by over 10%, or whose best doping isn't settled.", "The highest power factor is sought among the dopings of 10¹⁷ to 10²¹ per cm³ that give the coefficient the carriers' own sign, and leave the Fermi level within 0.5 eV of the gap. At 600 and 900 K it is still rising at one of those limits."]}, "run_times": {"this_property": ["r²SCAN+SOC single point with band energies, 3 runs (36 atoms, 30 k-points): from 33 s (bands at 47 k-points) to 88 s (bands at 180 k-points) on 16 vCPUs (AMD EPYC), summing to 2.7 min.", "r²SCAN+SOC single point with band energies, 3 runs (36 atoms, 30 k-points): from 2.1 min to 4.4 min (both of those: bands at 238 k-points) on 16 vCPUs (Intel Xeon), summing to 11 min.", "BoltzTraP2, band interpolation and Boltzmann transport, 3 runs (36 atoms, 16 bands): from 31 s (518 irreducible k-points) to 49 s (954 irreducible k-points) on 4 vCPUs (AMD EPYC), summing to 2.1 min.", "Together these used 3.7 vCPU-hours."]}}